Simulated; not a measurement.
{"formula": "Y2ZrRhPt2Zn3", "space_group": "Amm2", "property": "optical response and colour of a metal", "method": {"name": "r²SCAN", "program": "dft", "known_error": "In our tests on 21 metals, its reflectance near 633 nm missed the measured one by 4 percentage points in the median, but by 19 to 28 in copper, TiN and AuAl₂, and in an earlier test by 38 in VN."}, "notes": ["The spectrum is that of independent particles, without local fields or spin–orbit coupling. The free electrons' damping isn't calculated, but taken as 0.1 eV. The transitions between bands are smeared by 0.1 eV, and their lifetimes, which would smooth peaks and dips, are left out.", "A reflectance is a flat surface's at normal incidence, and the colour is that of its mirror reflection in daylight. They and ε are means over polarisations. The film is free-standing and has that mean ε, and the sunlight is AM1.5G. The sphere is far smaller than the wavelength, and a value for a range is a mean over photon energy. The dip is the lowest clear local minimum from 390 to 750 nm, and its place is only rough.", "The lowest plasmon is taken as the first energy at which ε₁ rises through zero with an ε₂ under 2, or under 5 if that zero is sharp. The strongest peak of energy loss can lie far higher. Over 8 eV ε₁ often grazes zero, so the plasmon can be many eV wide, and another zero could have counted. Its energy hasn't been tested against measurement."], "values": {"unscreened_plasma_energy_of_free_electrons_eV": 3.5, "least_unscreened_plasma_energy_over_polarisations_eV": 2.74, "polarisation_of_plasmon_and_onset": "along a", "lowest_plasmon_eV": 13.98, "interband_onset_eV": null, "reflectance_percent": {"450 nm": 48, "550 nm": 51, "633 nm": 55, "650 nm": 56}, "permittivity_at_633_nm": {"ε1": -3.0, "ε2": 17}, "dip_in_reflectance": {"wavelength_nm": 480, "reflectance_percent": 44}, "interband_ε2": {"0.5 eV": 102, "0.75 eV": 61, "1 eV": 42, "1.25 eV": 25, "1.5 eV": 20, "2 eV": 16, "3 eV": 14, "5 eV": 7.9}, "plasmonic_quality_−ε1/ε2_at_633_nm": 0.18, "colour_CIELAB": {"L*": 77, "a*": 3, "b*": 4, "C*": 5}, "sunlight_absorbed_by_an_opaque_piece_percent": 40, "daylight_through_a_10_nm_film_percent": 30, "width_of_hyperbolic_range_eV": 0.0, "absorption_of_a_small_sphere_in_water_um2_per_um3": {"400 to 700 nm": 18, "700 to 1350 nm": 5.7}, "mean_interband_ε2_from_800_to_2500_nm": 45}, "structure": {"cell": {"a": 3.839, "b": 12.191, "c": 7.176}, "sites": [["Y", "4d", 0, 0.2076, 0], ["Zr", "2a", 0, 0, 0.4216], ["Rh", "2a", 0, 0, 0.7858], ["Pt", "4e", 0.5, 0.1515, 0.302], ["Zn", "2b", 0.5, 0, 0.036], ["Zn", "4e", 0.5, 0.1271, 0.6817]], "relaxed_in": "r²SCAN", "starting_structure": "a calculated one from the Open Quantum Materials Database"}, "ground_state": {"method": "r²SCAN", "program": "dft", "energy_above_hull_meV_per_atom": 59, "magnetic_order": "none"}, "notes_on_the_results": {"notes": ["The free electrons' plasma energy is 3.50 eV (4.6 along a, 2.7 along b and 2.9 along c). The plasmon is given for light polarised along a, where the crystal conducts best. That polarisation's ε₁ first rises through zero at 2.52 eV, but with an ε₂ of 10 that is too damped to count as a plasmon. The lowest zero that is sharp, or has little loss, is the plasmon at 13.98 eV.", "For light polarised along a, the ε₂ of the transitions between bands is already over 1 at 0.3 eV, the lowest energy that is looked at, so no onset is given. A clear window, in which it stays under 1 just above the plasmon, is looked for only where the plasmon lies under 5 eV.", "At 633 nm, by axis, ε is −5.9 + 13i along a, −3.4 + 20i along b and 0.21 + 18i along c. Depending on the polarisation, it reflects 58% along a, 57% along b and 52% along c, a contrast of 6 points.", "The absorption of a small sphere of it in water has no strong, clear peak between 0.5 and 5 eV, but rises to 64 μm² per μm³ by 5 eV. The sphere's plasmon needs ε₁ near −3.5 and a small ε₂.", "From 2.26 eV to 2.56 eV, ε₁ is negative for one polarisation and positive for another, and that is the widest of several such stretches. But to count as hyperbolic it has to be larger in size than ε₂ in both, and no such range is 0.05 eV wide. Within that stretch it comes nearest at 2.41 eV, where ε is −1.8 + 10i along a, −2.5 + 13i along b and 2.5 + 13i along c."]}, "run_times": {"this_property": ["r²SCAN single point with independent-particle optics (9 atoms, 360 k-points, 90-point k-mesh for the optics, 145 bands, k·p interpolation between the k-points): 1.8 min on 4 vCPUs (AMD EPYC)."]}}